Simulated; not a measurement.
{"formula": "BaSrPd10", "space_group": "Pmmm", "property": "plasma frequency and Fermi velocity", "method": {"name": "r²SCAN", "program": "The DFT code and BoltzTraP2 26.3.1", "known_error": "In our tests on 28 metals, its plasma frequencies missed the measured ones by 13% in the median and were mostly too high, most of all in the magnets Fe and FeSn, at 1.7 and 2.6 times the measured."}, "notes": ["BoltzTraP2 interpolated the bands from 1088 irreducible k-points. The sums over the Fermi surface are at 300 K, without spin–orbit coupling. The plasma frequency is Drude's, unscreened. All electrons are taken to have one mean free path λ, which isn't calculated. Correlations that make electrons heavier are left out."], "values": {"plasma_frequency_eV": 4.08, "rms_fermi_velocity_1e5_m_per_s": 3.68, "resistivity_times_mean_free_path_1e-16_ohm_m2": 11.6, "lowest_plasma_frequency_eV": 3.73, "highest_plasma_frequency_eV": 4.67, "resistivity_times_mean_free_path_along_best_axis_1e-16_ohm_m2": 8.06, "resistivity_times_mean_free_path_along_worst_axis_1e-16_ohm_m2": 15.2}, "structure": {"cell": {"a": 4.377, "b": 5.472, "c": 9.489}, "sites": [["Ba", "1a", 0, 0, 0], ["Sr", "1g", 0, 0.5, 0.5], ["Pd", "1d", 0.5, 0, 0.5], ["Pd", "1f", 0.5, 0.5, 0], ["Pd", "2q", 0, 0, 0.3369], ["Pd", "2r", 0, 0.5, 0.171], ["Pd", "4v", 0.5, 0.2515, 0.2539]], "relaxed_in": "r²SCAN", "starting_structure": "a calculated one from the Alexandria database"}, "ground_state": {"method": "r²SCAN", "program": "dft", "energy_above_hull_meV_per_atom": 1, "magnetic_order": "none"}, "notes_on_the_results": {"notes": ["The plasma frequency is 4.67 eV along a, 3.76 along c and 3.73 along b, with a root mean square of 4.08. On their own k-mesh, these sums have 0.89 states per eV and atom at the Fermi level.", "The resistivity times λ is 8.06 × 10⁻¹⁶ Ω m² along a, 14.7 along b and 15.2 along c, with a harmonic mean of 11.6."]}, "run_times": {"this_property": ["r²SCAN single point with band energies, 8 runs (12 atoms, 210 k-points): from 11 s (bands at 72 k-points) to 44 s (bands at 320 k-points) on 16 vCPUs, summing to 3.4 min.", "BoltzTraP2, band interpolation and Boltzmann transport, 4 runs (12 atoms): from 4 s (8 bands, 72 irreducible k-points) to 9 s (9 bands, 1,088 irreducible k-points) on 4 vCPUs (AMD EPYC), summing to 24 s.", "Together these used 56 vCPU-minutes."]}}